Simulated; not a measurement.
{"formula": "CaCoPt2Si2", "space_group": "Cmmm", "property": "electric field gradients and quadrupole couplings", "method": {"name": "r²SCAN", "program": "dft", "known_error": "These runs use's own PAW data, which differ from the ground state's."}, "notes": ["The gradients are for atoms at rest. Vzz is the tensor's principal value of largest size. A coupling is the size of eQVzz/h, for the isotope's tabulated quadrupole moment Q (Stone, IAEA, INDC(NDS)-0833, 2021).", "Spin–orbit coupling is left out, which can move the gradients at and beside Pt. In our tests it moved some heavy elements' by next to nothing, and Bi's in Bi₂Se₃ by over half.", "We haven't compared a gradient at Pt with measurement, so the known error doesn't cover it.", "The remaining notes are on the crystal's structure and ground state.", "r²SCAN puts the magnetic metals Cr, Fe and Co too low in energy beside many of their compounds, so one that has been made can seem unstable, most of all where that element is among its competing phases."], "caution": "Some of these results are doubtful; see the notes after them.", "structure": {"cell": {"a": 5.554, "b": 9.104, "c": 3.689}, "sites": [["Ca", "2a", 0, 0, 0], ["Co", "2c", 0.5, 0, 0.5], ["Pt", "4f", 0.25, 0.25, 0.5], ["Si", "4i", 0, 0.3559, 0]], "relaxed_in": "r²SCAN", "starting_structure": "a calculated one, made by putting other elements into a structure from the Materials Project or the Crystallography Open Database and relaxing it with the learned potential PET-OMat"}, "values": {"sites": {"Ca": {"Vzz_1e21_V_per_m2": -0.18, "asymmetry": 0.73, "isotope": "43Ca", "quadrupole_coupling_size_MHz": 0.182, "highest_NQR_line_MHz": 0.037}, "Co": {"Vzz_1e21_V_per_m2": 3.74, "asymmetry": 0.19, "isotope": "59Co", "quadrupole_coupling_size_MHz": 38.0, "highest_NQR_line_MHz": 8.12}, "Pt": {"Vzz_1e21_V_per_m2": -12.8, "asymmetry": 0.09, "Vzz_axis": "towards a neighbouring Co"}, "Si": {"Vzz_1e21_V_per_m2": -4.51, "asymmetry": 0.01}}}, "ground_state": {"method": "r²SCAN", "program": "dft", "energy_above_hull_meV_per_atom": 53, "magnetic_order": "none"}, "notes_on_the_results": {"notes": ["Among the atoms of Pt, Vzz lies along 2 different directions.", "By Löwdin's projections in the DFT code, Pt's d orbitals hold 8.97 electrons, and dxy + dx²−y² − (dxz + dyz)/2 − dz² is +0.05, with z along the axis of Vzz. These counts move charge from anions to cations, so they compare only between sites with like neighbours, and to about 0.03 electron. A positive imbalance makes Vzz more positive, but uneven p orbitals, which aren't counted, often outweigh it.", "The gradient at Pt is what is left of large parts that cancel.", "At Ca, Co and Si, a coarser mesh of k-points may change the gradient by up to a quarter, or by 0.04 × 10²¹ V/m² where it is small."]}, "run_times": {"this_property": ["r²SCAN single point with electric field gradients (6 atoms, 4,050 k-points): 95 s on 4 vCPUs (Intel Xeon).", "r²SCAN single point with electric field gradients on a coarser k-mesh as a check (6 atoms, 2,160 k-points): 52 s on 4 vCPUs (Intel Xeon).", "r²SCAN single point (6 atoms, 960 k-points): 19 s on 4 vCPUs (AMD EPYC).", "Together these used 11 vCPU-minutes."]}}